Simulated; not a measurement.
{"material": "amorphous SiO₂/largely crystalline HfO₂ with an oxide layer of 75% Pb and 25% Cs", "family": "dipole layers between amorphous silica and largely crystalline hafnia", "design": {"dopant": "Cs", "codopant": "Pb", "share": 75}, "added_cations_1e14_per_cm2": {"Cs": 1.81, "Pb": 5.44}, "method": "Learned potentials made this structure. NEP89 quenched the two films, and PET-MAD relaxed them, and then, with every mass set to 25 u, melted the middle of the stack at 5000 K, held it at 3200 K for 4.5 ps, cooled it to 1400 K in 9 ps and then to 100 K, and relaxed it. r²SCAN at 500 eV (PAW, Γ point, dipole correction) then relaxed it for up to 12 steps, towards 0.12 eV/Å. Atoms tagged 0 stayed where the potentials put them, and those tagged 2 moved as one body. The undoped stacks' and crystalline oxides' values were calculated beforehand in the DFT code, with the same PAW files. A threshold shift is the vacuum step of a blank, which is the same stack with a layer of HfO₂, less this stack's.", "check_against_measurements": "This method missed its check: for six elements, differences between mean shifts were 0.32 V off, where 0.25 was allowed and predicting no change gives 0.44. That supports a large change's direction, and not its size. The other quantities are unchecked. No measured shift was compared for Cs. No measured shift was compared for Pb.", "limits": "There is no silicon channel, gate metal or fixed charge, and the layer was put at the interface by hand. The potentials have no explicit long-range electrostatics. PET-MAD's energies favour large dipoles more than r²SCAN's do, so it probably exaggerates differences between layers. The slab's free faces can set its gap. The melt's height is fixed by an assumed volume for each oxide, which the added thickness mostly repeats.", "note": "This is one small glass. Its step scatters from glass to glass by 0.6 to 1.2 V, depending on the layer, so only the mean of many is a prediction. A state's shares are as the DFT code divides it among the atoms, and another division would give other shares.", "zero_of_the_shifts": "The blank only adds HfO₂ to HfO₂, which should shift nothing, yet its vacuum step lies 0.26 ± 0.05 V from that of the stack with no layer, for an unknown cause. So the zero of these shifts is unsure by about that much, and those from the blank were mostly more negative than the measured ones.", "threshold_shift_of_all_cells_V": {"mean": -1.32, "standard_error": 0.08, "cells": 127, "mean_from_the_stack_with_no_layer": -1.052}, "r2SCAN": {"vacuum_step_hafnia_less_silica_eV": -1.569, "slab_gap_eV": 3.153, "highest_filled_state_shares": {"O": 0.94, "Si": 0.04, "Hf": 0.0, "Cs": 0.01, "Pb": 0.01}, "lowest_empty_state_shares": {"O": 0.43, "Si": 0.01, "Hf": 0.06, "Cs": 0.02, "Pb": 0.47}, "threshold_shift_V": -0.293, "largest_force_left_eV_per_angstrom": 0.103, "dopants": {"Cs": {"effective_coordination_number": 5.94, "oxygen_bond_angstrom": 3.185, "share_of_its_oxygens_on_Si": 0.91, "share_of_its_oxygens_on_Hf": 0.09}, "Pb": {"effective_coordination_number": 3.58, "oxygen_bond_angstrom": 2.324, "share_of_its_oxygens_on_Si": 0.0, "share_of_its_oxygens_on_Hf": 1.0}}, "Si_O_Si_bridges": 49, "oxygens_on_one_Si": 0, "O_O_bonds": 0}, "structure_from_the_learned_potentials": {"cell_angstrom": [10.5, 10.5, 30.0], "elements": "O O O O Si O Si O O O O O Si O O Si Si Si O Si Si O O O Si O Si O O Si O O O Si O O O O O Si Si O O Si O O O O O Si Si O O O O O O Si Si O Si O O O Si Si O O Si O O Si O Hf Hf O O O O O O O O O O O O Hf O O Hf Hf O O O Hf Hf O O Hf O Hf Hf O Hf Hf Hf Hf O O Hf O Hf O O O O O O O O O O Hf O O O O Hf Hf Hf Hf O O O O Hf O Hf O O Hf O O O Cs O O Cs Pb Pb O O Pb Pb Pb O O Pb", "tags": "010011110010000101000110111100010010000011101100100010111111000110101101212112222211122112221222111211121121112222121111211121222112122222212111111111111111111", "positions_angstrom": [[7.958, 3.794, 7.75], [6.108, 8.46, 10.15], [5.118, 6.359, 5.45], [9.864, 5.05, 6.199], [2.902, 9.652, 9.712], [0.838, 2.852, 9.931], [3.42, 4.56, 11.113], [6.616, 2.202, 11.996], [9.252, 0.925, 7.901], [0.346, 1.408, 5.768], [4.973, 4.236, 11.609], [6.62, 9.999, 7.764], [1.799, 3.466, 8.712], [5.679, 4.941, 7.539], [5.818, 0.955, 5.591], [0.221, 7.753, 12.088], [1.825, 1.175, 6.446], [5.937, 8.402, 11.766], [1.164, 7.209, 6.657], [4.845, 2.131, 6.142], [5.746, 4.946, 5.906], [6.62, 3.565, 9.793], [6.747, 7.471, 17.017], [1.703, 10.051, 6.451], [1.714, 1.966, 10.991], [6.227, 10.011, 12.193], [8.111, 6.328, 11.853], [3.429, 6.162, 10.38], [5.318, 7.782, 7.779], [0.31, 5.913, 7.231], [3.46, 8.271, 6.105], [2.684, 2.988, 11.793], [8.858, 8.914, 8.93], [5.643, 9.071, 8.713], [2.946, 8.676, 10.967], [2.117, 8.838, 8.53], [7.311, 4.863, 5.441], [4.976, 3.59, 5.39], [1.847, 2.175, 7.734], [2.095, 8.552, 6.932], [9.387, 7.49, 9.471], [10.341, 9.269, 12.595], [7.566, 0.528, 10.074], [9.296, 1.217, 6.272], [9.577, 6.628, 12.576], [3.155, 3.848, 9.525], [4.357, 10.012, 9.031], [9.771, 6.56, 8.256], [8.272, 6.635, 10.278], [6.4, 3.652, 8.223], [5.002, 7.804, 6.179], [8.697, 2.614, 5.696], [0.135, 7.732, 10.472], [8.28, 0.032, 5.722], [10.069, 0.166, 10.299], [8.634, 0.683, 12.488], [4.596, 7.748, 12.42], [8.88, 0.023, 9.198], [7.224, 0.729, 11.659], [1.683, 7.45, 12.637], [6.719, 10.214, 6.126], [3.318, 1.574, 5.868], [5.481, 2.404, 7.652], [0.754, 1.314, 12.216], [10.084, 0.219, 11.911], [8.514, 4.124, 6.253], [2.392, 0.63, 10.284], [6.064, 8.851, 5.502], [6.438, 3.724, 11.368], [7.117, 7.48, 12.432], [1.253, 4.799, 7.963], [3.135, 7.066, 11.736], [6.275, 2.421, 22.787], [3.723, 9.425, 20.471], [7.74, 2.418, 24.179], [10.116, 7.641, 21.001], [7.539, 4.17, 20.762], [1.022, 5.921, 22.79], [1.022, 9.425, 22.786], [1.024, 2.424, 22.796], [8.998, 9.434, 22.589], [3.786, 7.675, 24.546], [7.606, 0.637, 20.622], [7.325, 2.489, 18.877], [2.382, 0.098, 19.584], [6.592, 4.166, 24.609], [3.749, 9.435, 22.59], [8.846, 5.995, 17.057], [10.231, 4.532, 16.969], [3.784, 4.173, 24.556], [5.162, 7.669, 23.08], [7.744, 5.918, 24.178], [7.665, 7.646, 20.441], [1.347, 7.674, 24.599], [9.0, 2.422, 22.597], [5.156, 0.671, 23.079], [6.069, 4.152, 19.259], [5.762, 3.938, 17.074], [4.892, 0.569, 20.908], [10.406, 0.674, 23.081], [6.043, 0.92, 17.067], [0.578, 4.071, 18.716], [8.892, 9.455, 20.443], [6.597, 7.669, 24.605], [3.669, 6.034, 20.458], [0.732, 0.745, 18.596], [7.744, 9.422, 24.176], [8.725, 2.383, 20.489], [1.877, 7.794, 17.589], [1.827, 2.573, 18.19], [2.494, 5.921, 24.176], [6.271, 9.42, 22.79], [2.493, 2.422, 24.184], [9.032, 4.173, 24.553], [10.15, 4.132, 20.735], [1.34, 0.671, 24.608], [5.016, 9.342, 18.909], [7.582, 9.531, 18.679], [10.353, 9.332, 19.039], [0.662, 0.176, 16.769], [9.031, 0.67, 24.554], [9.887, 2.319, 18.814], [4.777, 4.314, 20.882], [0.931, 7.586, 19.244], [6.589, 0.671, 24.605], [2.462, 7.772, 20.512], [3.782, 0.674, 24.552], [1.344, 4.175, 24.61], [10.409, 7.674, 23.077], [6.152, 0.664, 19.146], [6.248, 7.699, 19.016], [10.408, 4.17, 23.085], [4.976, 7.674, 20.915], [8.999, 5.924, 22.593], [9.036, 7.675, 24.546], [3.752, 5.919, 22.593], [2.493, 9.426, 24.174], [3.749, 2.426, 22.598], [5.156, 4.167, 23.084], [4.996, 6.018, 18.911], [6.273, 5.917, 22.794], [8.752, 5.87, 20.506], [7.574, 5.618, 18.697], [4.778, 2.387, 18.996], [9.542, 7.744, 16.435], [0.731, 4.28, 13.912], [2.98, 5.461, 12.495], [7.801, 5.118, 15.634], [3.454, 0.141, 13.349], [4.168, 2.261, 16.874], [5.736, 5.8, 15.703], [10.143, 0.713, 20.89], [10.049, 6.108, 18.915], [1.059, 8.699, 15.829], [7.663, 2.641, 16.577], [3.02, 2.402, 20.431], [7.543, 4.796, 12.015], [2.074, 5.3, 19.478], [7.873, 9.334, 16.412]]}, "structure_after_r2SCAN": {"cell_angstrom": [10.5, 10.5, 30.0], "elements": "O O O O Si O Si O O O O O Si O O Si Si Si O Si Si O O O Si O Si O O Si O O O Si O O O O O Si Si O O Si O O O O O Si Si O O O O O O Si Si O Si O O O Si Si O O Si O O Si O Hf Hf O O O O O O O O O O O O Hf O O Hf Hf O O O Hf Hf O O Hf O Hf Hf O Hf Hf Hf Hf O O Hf O Hf O O O O O O O O O O Hf O O O O Hf Hf Hf Hf O O O O Hf O Hf O O Hf O O O Cs O O Cs Pb Pb O O Pb Pb Pb O O Pb", "tags": "010011110010000101000110111100010010000011101100100010111111000110101101212112222211122112221222111211121121112222121111211121222112122222212111111111111111111", "positions_angstrom": [[7.958, 3.794, 7.75], [6.128, 8.466, 10.139], [5.118, 6.359, 5.45], [9.864, 5.05, 6.199], [2.9, 9.661, 9.711], [0.833, 2.853, 9.925], [3.413, 4.584, 11.122], [6.604, 2.198, 11.977], [9.252, 0.925, 7.901], [0.346, 1.408, 5.768], [4.965, 4.22, 11.6], [6.62, 9.999, 7.764], [1.799, 3.466, 8.712], [5.679, 4.941, 7.539], [5.818, 0.955, 5.591], [0.211, 7.732, 12.067], [1.825, 1.175, 6.446], [5.954, 8.42, 11.745], [1.164, 7.209, 6.657], [4.845, 2.131, 6.142], [5.746, 4.946, 5.906], [6.626, 3.575, 9.788], [6.743, 8.337, 16.444], [1.703, 10.051, 6.451], [1.719, 1.972, 10.978], [6.291, 10.018, 12.178], [8.11, 6.323, 11.874], [3.374, 6.171, 10.39], [5.318, 7.782, 7.779], [0.31, 5.913, 7.231], [3.46, 8.271, 6.105], [2.652, 3.033, 11.788], [8.858, 8.914, 8.93], [5.643, 9.071, 8.713], [2.941, 8.698, 10.972], [2.117, 8.838, 8.53], [7.311, 4.863, 5.441], [4.976, 3.59, 5.39], [1.847, 2.175, 7.734], [2.095, 8.552, 6.932], [9.38, 7.483, 9.473], [10.28, 9.247, 12.532], [7.584, 0.542, 10.05], [9.296, 1.217, 6.272], [9.58, 6.616, 12.573], [3.152, 3.858, 9.527], [4.357, 10.012, 9.031], [9.771, 6.56, 8.256], [8.27, 6.636, 10.296], [6.4, 3.652, 8.223], [5.002, 7.804, 6.179], [8.697, 2.614, 5.696], [0.145, 7.701, 10.456], [8.28, 0.032, 5.722], [10.101, 0.171, 10.263], [8.674, 0.734, 12.444], [4.608, 7.78, 12.396], [8.892, 0.02, 9.187], [7.263, 0.749, 11.628], [1.672, 7.448, 12.626], [6.719, 10.214, 6.126], [3.318, 1.574, 5.868], [5.481, 2.404, 7.652], [0.789, 1.289, 12.201], [10.11, 0.217, 11.871], [8.514, 4.124, 6.253], [2.419, 0.658, 10.263], [6.064, 8.851, 5.502], [6.437, 3.731, 11.356], [7.109, 7.486, 12.427], [1.253, 4.799, 7.963], [3.125, 7.095, 11.745], [6.189, 3.28, 22.204], [3.644, 10.293, 19.881], [7.654, 3.277, 23.597], [10.03, 8.486, 20.423], [7.444, 5.029, 20.191], [0.936, 6.78, 22.207], [0.936, 10.284, 22.204], [0.939, 3.283, 22.214], [8.912, 10.293, 22.006], [3.7, 8.534, 23.963], [7.528, 1.499, 20.051], [7.231, 3.349, 18.309], [2.32, 1.01, 19.016], [6.506, 5.025, 24.026], [3.663, 10.294, 22.008], [8.708, 6.877, 16.475], [10.035, 5.346, 16.434], [3.698, 5.032, 23.974], [5.076, 8.528, 22.497], [7.658, 6.777, 23.596], [7.574, 8.508, 19.867], [1.261, 8.533, 24.016], [8.914, 3.281, 22.015], [5.07, 1.53, 22.496], [5.97, 5.011, 18.682], [5.671, 4.77, 16.532], [4.821, 1.417, 20.329], [10.32, 1.533, 22.499], [5.941, 1.77, 16.497], [0.457, 4.944, 18.152], [8.812, 10.307, 19.862], [6.511, 8.528, 24.022], [3.579, 6.917, 19.872], [0.631, 1.612, 18.06], [7.658, 10.282, 23.593], [8.624, 3.242, 19.923], [1.832, 8.723, 17.069], [1.729, 3.477, 17.602], [2.408, 6.78, 23.593], [6.186, 10.279, 22.207], [2.407, 3.281, 23.601], [8.946, 5.032, 23.97], [10.06, 5.007, 20.161], [1.254, 1.53, 24.025], [4.923, 10.196, 18.309], [7.502, 10.392, 18.125], [10.285, 10.183, 18.487], [0.482, 1.069, 16.23], [8.945, 1.529, 23.971], [9.796, 3.178, 18.263], [4.677, 5.191, 20.294], [0.861, 8.404, 18.688], [6.503, 1.53, 24.022], [2.381, 8.657, 19.958], [3.696, 1.533, 23.97], [1.258, 5.034, 24.028], [10.323, 8.533, 22.494], [6.067, 1.52, 18.571], [6.17, 8.556, 18.431], [10.322, 5.03, 22.502], [4.898, 8.534, 20.326], [8.913, 6.783, 22.01], [8.95, 8.534, 23.963], [3.666, 6.778, 22.01], [2.407, 10.285, 23.591], [3.663, 3.285, 22.015], [5.07, 5.026, 22.501], [4.879, 6.892, 18.307], [6.187, 6.776, 22.211], [8.652, 6.732, 19.928], [7.451, 6.496, 18.141], [4.682, 3.235, 18.441], [9.501, 8.591, 15.86], [0.778, 4.239, 13.93], [3.05, 5.496, 12.538], [7.652, 5.925, 15.104], [3.799, 0.611, 13.296], [4.103, 3.124, 16.294], [5.584, 6.654, 15.186], [10.068, 1.571, 20.306], [9.924, 6.979, 18.32], [0.988, 9.59, 15.306], [7.612, 3.537, 16.001], [2.923, 3.28, 19.838], [7.531, 4.792, 12.025], [1.935, 6.25, 18.896], [7.885, 10.234, 15.863]]}, "run_times": ["melt and quench of 2 cells with the learned potential PET-MAD, 64 runs (159 atoms): 3,173 to 6,071 s each on 4 vCPUs (AMD EPYC).", "r²SCAN relaxation, 127 runs (159 atoms): 117 to 1,198 s each on 16 vCPUs (AMD EPYC, Intel Xeon).", "HSE06 single point, 4 runs (159 atoms): 474 to 796 s each on 16 vCPUs (AMD EPYC, Intel Xeon)."]}